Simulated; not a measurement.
{"film": "amorphous SrTiO₃", "guest": "In", "charge": "+3", "method": "Plane-wave PAW DFT in our DFT code, at Γ, in fixed periodic cells with one added atom of the guest. Many starts were proposed by a learned potential, and r²SCAN found every structure here, with a cutoff of 330 eV, coarse grids and a held total spin. Energies are single points at those structures, with a free spin and the program's search for lower electronic states, in r²SCAN, r²SCAN+rVV10 and PBEsol at 570 eV, and in HSE06 and DD-PBE0 at 510 eV. (The cutoffs are smooth, and the program's warnings quote their upper ends, 10% higher.) Another method may prefer another site, spin or path than r²SCAN's. DD-PBE0 is PBE0 with 1/ε∞ of exact exchange, here 0.26. A full shell with a wide gap was tested for a magnetic state only in r²SCAN. There is no spin–orbit coupling, and no thermal or zero-point term. A cell's highest filled and lowest empty Kohn–Sham levels are given where they lie at the guest, shifted for its images, which can put them outside the gap.", "cells": "The film is modelled by 6 periodic cells, with no surface, which were chosen from 8 for a low energy and a wide gap. First the learned potential PET-MAD-S 1.6 quenched them from the melt at a median rate of about 60 K/ps, with springs to keep hot anions from pairing. r²SCAN, in an earlier build of our DFT code, then aged each by keeping whichever of over 100 local disturbances lowered it, and r²SCAN+rVV10 relaxed it to zero stress. This record uses 2 of them.", "check_against_measurements": "This film and charge haven't been checked. In the method's main check, which it missed, singly charged ions' barriers in SiO₂ and As₂Se₃ were about a quarter too low. Six looser comparisons were from 56% too low to 31% too high, and four disputed or doubtful measurements were missed by factors of 2 to 9.", "known_errors": "Cells' barriers scatter by a median 21% of their mean. A missed chain leaves a barrier too high, and a missed site too low. Searched twice as hard from another seed, 11 barriers under 2.8 eV moved by a mean of 7% (37% at worst). Higher ones are usually too high: 11 moved by a mean of 12% (39% at worst), mostly downwards. The RPA, at r²SCAN's structures, differed from 113 full shells' barriers by a mean of 4%, and VASP's r²SCAN from 14 barriers by 1%. In cells four times as large, 9 barriers at charge +1 moved by a mean of 1.4%, and 3 other saddles weren't found again. Real films have rarer and deeper traps, and other defects, than a few small cells do.", "film_alone": {"atoms_in_a_cell": {"O": 63, "Sr": 21, "Ti": 21}, "density_g_per_cm3": 4.22, "r²SCAN_permittivity_at_Γ_as_a_median_of_three_cells": {"static": 15.32, "optical": 3.8}, "gap_at_Γ_eV": {"r²SCAN": 3.57, "r²SCAN+rVV10": 3.56, "PBEsol": 3.17, "HSE06": 4.8, "DD-PBE0": 5.67}}, "definitions": "A cell's barrier is the highest top on the lowest chain of hops found that takes the guest from its lowest site to a site at least 10 Å away, and counts from the lowest site. The search, in r²SCAN, pulled the guest from the low sites in many directions, ran elastic bands between some of them, converged the saddles that mattered, and relaxed to both sides of each. The other methods were run only at the first site and r²SCAN's one or two highest tops, so they can miss their own highest. It's that atom's own barrier, with no field and no other defect. The charge is the whole cell's, and the barrier has no correction for its images. The film's strain energy is that of its atoms as they stand, with the guest taken away, over the untouched film. Its lasting change compares the last site with the first, each emptied and relaxed. Two of the film's atoms count as bonded up to 0.33 Å over their covalent radii's sum, unless both are Si, Ge, B or P and they share two or more N, O or C neighbours. A bond is listed as broken or made only if their distance also changes by over 0.5 Å, and a metal's contacts with metals, Si or Ge aren't listed.", "this_charge's_mean_energy_over_the_stablest_at_mid-gap_eV": {"r²SCAN": 0.0, "HSE06": 0.0}, "methods_spread_percent_of_r²SCAN's": 7, "methods_agree_on_the_cells'_order": true, "rates": {"about": "log₁₀ of the rate a second of such a move, from each method's mean barrier, with an assumed prefactor of 10¹³ a second, no field, and the film and the charge unchanged. An error of 0.2 eV is 1.5 powers of ten at 400 °C.", "100 °C": {"r²SCAN": -25.4, "r²SCAN+rVV10": -25.5, "PBEsol": -22.7, "HSE06": -25.2, "DD-PBE0": -25.5, "r²SCAN's_slowest_and_fastest_cells": [-33.1, -17.8]}, "400 °C": {"r²SCAN": -8.3, "r²SCAN+rVV10": -8.3, "PBEsol": -6.8, "HSE06": -8.2, "DD-PBE0": -8.3, "r²SCAN's_slowest_and_fastest_cells": [-12.5, -4.1]}}, "by_cell": {"cell 2": {"search": "5 paths that a learned potential proposed, 186 pulls and 9 bands met 102 sites and 23 converged saddles, in 7,787 force calls, of which the last 3,986 gained little or nothing.", "r²SCAN": {"lowest_site": {"film's_bonds_changed": {"made": {"Sr–O": 1}}, "neighbours_Å": "O 2.06, O 2.10, O 2.11, O 2.12, O 2.16", "guest's_Bader_charge_e": 1.88, "cell's_moment_μB": 0, "film's_strain_energy_eV": 4.24}, "highest_top": {"distance_from_the_lowest_site_Å": 6.7, "film's_bonds_changed_since_then": {"broken": {"Sr–O": 10, "Ti–O": 2}, "made": {"Sr–O": 5}}, "neighbours_Å": "O 2.06, O 2.08, O 2.10, O 2.12, O 2.64", "guest's_Bader_charge_e": 1.87, "cell's_moment_μB": 0, "film's_strain_energy_eV": 5.76}, "hops": [{"neighbours_at_the_top_Å": "O 2.06, O 2.11, O 2.12, O 2.45, O 2.58, Sr 3.21", "neighbours_there_Å": "O 2.02, O 2.10, O 2.18, O 2.24, O 2.52, O 2.53", "guest_moves_Å": 2.5, "film's_largest_move_Å": 1.1, "lesser_sites_passed": 1}, {"top_is": "the highest point of a pull or a band, as no saddle converged", "neighbours_at_the_top_Å": "O 1.98, O 2.02, O 2.03, O 2.47, Sr 3.03", "neighbours_there_Å": "O 2.04, O 2.04, O 2.08, O 2.15, Sr 3.02, Sr 3.02", "guest_moves_Å": 1.9, "film's_largest_move_Å": 0.8}, {"neighbours_at_the_top_Å": "O 2.03, O 2.09, O 2.09, O 2.11, O 2.56, Sr 3.02", "guest_moves_Å": 0.7, "film's_largest_move_Å": 2.2}, {"neighbours_at_the_top_Å": "O 2.06, O 2.08, O 2.10, O 2.12, O 2.64", "neighbours_there_Å": "O 2.09, O 2.13, O 2.15, O 2.15, O 2.20", "guest_moves_Å": 3.5, "film's_largest_move_Å": 2.4, "lesser_sites_passed": 4}, {"neighbours_at_the_top_Å": "O 1.98, O 2.00, O 2.06, O 2.25, O 2.68", "neighbours_there_Å": "O 2.00, O 2.01, O 2.02, O 2.05", "guest_moves_Å": 2.2, "film's_largest_move_Å": 1.9, "lesser_sites_passed": 3}, {"neighbours_at_the_top_Å": "O 2.00, O 2.03, O 2.18, O 2.21, O 2.47", "neighbours_there_Å": "O 2.08, O 2.08, O 2.12, O 2.15, O 2.22", "guest_moves_Å": 2.3, "film's_largest_move_Å": 0.9, "lesser_sites_passed": 1}], "film's_bonds_changed_at_the_end": {"broken": {"Sr–O": 1}, "made": {"Sr–O": 1, "Ti–O": 1}}, "lasting_change_in_the_film_eV": 0.0}}}, "run_times": ["further relaxations at one charge, in r²SCAN at the searches' cutoff, in our DFT code, 2 runs (106 atoms): 69 to 91 s each on one H100.", "a stretch of the search for hops, in r²SCAN at the searches' cutoff, in our DFT code, 7 runs (106 atoms): 306 to 1,749 s each on one H100.", "searches for saddles and their ends with a learned potential, and not DFT, 6 runs (106 atoms): 413 to 728 s each on one shared H100.", "saddles from proposed paths, in r²SCAN at the searches' cutoff, in our DFT code, 3 runs (106 atoms): 73 to 240 s each on one H100.", "relaxations of the film with the guest taken out, in r²SCAN at the searches' cutoff, in our DFT code, 3 runs (105 atoms): 245 to 581 s each on 4 vCPUs (AMD EPYC 9755).", "single points in r²SCAN, with the search for lower states, in our DFT code, 9 runs (105 to 106 atoms): 99 to 765 s each on 8 vCPUs (AMD EPYC 9755).", "single points in r²SCAN, then r²SCAN+rVV10, then PBEsol, with the search for lower states, in our DFT code, 4 runs (106 atoms): 196 to 258 s each on 8 vCPUs (AMD EPYC 9755).", "single points in HSE06, then DD-PBE0, with the search for lower states, in our DFT code, 4 runs (106 atoms): 16 to 25 s each on one H100.", "bands that could complete a lower chain, in r²SCAN at the searches' cutoff, in our DFT code (106 atoms): 59 s on one H100."]}